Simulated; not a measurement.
{"formula": "V2O3", "space_group": "R-3c", "property": "sound speeds, the Debye temperature, and rough estimates of the thermal conductivity", "method": {"name": "Christoffel's equation for sound, starting from the crystal as relaxed in rVV10", "program": "VASP 6.6.1", "run_in": "rVV10", "by_quantity": ["Debye temperature, longitudinal speed of sound, transverse speed of sound: rVV10, from the elastic constants"], "in_general": "The elastic constants, from strained cells in the ground state's own method, give the speeds and the Debye temperature. Cahill's model gives the conductivity of a glass, and Slack's formula a rough one for the crystal, with no scattering calculated and the anharmonicity guessed from Poisson's ratio. In our test on 51 measured crystals, with r²SCAN's elastic constants, Slack's was typically off by a factor of 2.6, either way. The ground state's own program gives the stresses. Our own scripts fit the elastic constants to them, and apply the published formulas.", "caveats": ["The ground state's runs didn't search the filling of the open d or f shell, so a state of lower energy, perhaps with a gap, may have been missed."]}, "values": {"longitudinal_sound_speed_of_a_polycrystal_in_km/s": 8.19, "shear_sound_speed_of_a_polycrystal_in_km/s": 4.35, "Debye_mean_of_the_sound_speeds_in_km/s": 4.83, "highest_sound_speed_in_any_direction_in_km/s": 8.81, "lowest_sound_speed_in_any_direction_in_km/s": 3.82, "acoustic_impedance_of_a_polycrystal_in_MRayl": 40.6, "Debye_temperature_from_the_elastic_constants_in_K": 666, "least_lattice_thermal_conductivity_at_300_K_by_Cahill's_model_in_W/(m_K)": 1.48, "lattice_thermal_conductivity_at_300_K_by_Slack's_formula_in_W/(m_K)": null}, "structure": {"cell": {"a": 4.932, "c": 14.311}, "sites": [["V", "12c", 0, 0, 0.1565], ["O", "18e", 0.32, 0, 0.25]], "relaxed_in": "rVV10", "starting_structure": "a measured one from the Crystallography Open Database"}, "notes_on_the_results": {"notes": ["Sound, from the elastic constants by VASP's rVV10: in a polycrystal 8.19 km/s lengthwise and 4.35 in shear, from a bulk modulus of 207 GPa, a shear modulus of 93.8 GPa and a density of 4.95 g/cm³. Its acoustic impedance is 40.6 MRayl.", "The three waves' speeds in km/s are 7.77, 5.14 and 3.94 along a; 8.20, 5.04 and 5.04 along c. Over all directions they range from 3.82 to 8.81.", "Debye temperature: 666 K, from a mean speed of 4.83 km/s, which is over the single crystal's directions and weights the slowest waves most.", "Cahill's model gives 1.48 W/(m K) at 300 K for the conductivity that its lattice would have as a glass, which is roughly the least that it could have.", "In rVV10 it is a metal, whose electrons carry and scatter heat, so Slack's estimate is left out."]}, "run_times": {"this_calculation": ["The learned potential PET-OMat, finite-difference Hessian to precondition DFT's relaxation, 9 runs (20 atoms): 8 to 12 s each on 4 vCPUs (AMD EPYC), summing to 95 s.", "VASP, rVV10 relaxation in a fixed cell for the elastic constants, 9 runs (20 atoms, 770 k-points, spin-polarised): from 47 min (2 steps) to 5.7 h (6 steps) on 32 vCPUs, summing to 26 h.", "Together these used 822 vCPU-hours."]}}